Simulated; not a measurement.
{"formula": "MgNiRh4Al2", "space_group": "P4/mmm", "property": "magnetic ground state among collinear orders", "method": {"name": "r²SCAN", "program": "dft", "known_error": "On metals of V to Ni other than oxides and halides in our tests, it told rightly whether a magnet has a net moment or is an antiferromagnet in 82 of 96, made strong magnets' net moments 14% too large on average, and gave moments to 13 of 22 that have no magnetic order. Its competing phases and elements may have used any of our builds. Put on one zero, their energies agreed within 0.13 meV per atom in nine of ten, but about one magnetic run in fifty ended in another state."}, "notes": ["The moments are spins alone, and a site's is that within a sphere whose radius is about 0.4 of its atom's shortest bond.", "Moments that are too large can reverse the polarisation's sign, as they do in iron.", "In our tests r²SCAN made most magnetic metals' net moments too large, a few by over half. A weak moment can be several times too large, and even a large one may not be real."], "caution": "Some of these results are doubtful; see the notes after them.", "values": {"magnetic_order": "ferromagnetic", "kind_of_order_is_decided_in_this_method": true, "net_moment_μB_per_formula_unit": 2.28, "magnetisation_T": 0.25, "site_moments_μB": {"Ni": 1.19, "Rh": 0.33}, "spin_polarisation_at_fermi_level_percent": -10, "list_of_orders": [{"order": "parallel spins", "energy_meV_per_magnetic_atom": 0}, {"order": "spins opposed in none of the Ni–Ni pairs at 4.22 Å and 1/6 at 5.97 Å", "energy_meV_per_magnetic_atom": 41}, {"order": "spins opposed in none of the Ni–Ni pairs at 4.22 Å and 1/3 at 5.97 Å", "energy_meV_per_magnetic_atom": 62}, {"order": "spins opposed in all of the Ni–Ni pairs at 4.22 Å and none at 5.97 Å", "energy_meV_per_magnetic_atom": 85}]}, "structure": {"cell": {"a": 4.222, "c": 5.975}, "sites": [["Mg", "1a", 0, 0, 0], ["Ni", "1d", 0.5, 0.5, 0.5], ["Rh", "4i", 0, 0.5, 0.2583], ["Al", "1b", 0, 0, 0.5], ["Al", "1c", 0.5, 0.5, 0]], "relaxed_in": "r²SCAN", "starting_structure": "a calculated one from the Open Quantum Materials Database"}, "ground_state": {"method": "r²SCAN", "program": "dft", "energy_above_hull_meV_per_atom": 21}, "notes_on_the_results": {"notes": ["By their coarse meshes of k-points, the list's energies can be several meV off.", "The polarisation is averaged over about 0.1 eV, and is negative since it favours the minority spin.", "This is the lowest state found from nine collinear starts. The list's distances and energies, per Ni, are from rougher runs with fewer k-points, on the structure relaxed from parallel spins. With the full k-points, and relaxed only where that promised a gain, the best other state of short period (spins opposed in none of the pairs at 4.22 Å and 1/3 at 5.97 Å) lies 51 meV per Ni higher. An order that turns over less often, as with two layers up and two down, or unevenly, as with one spin in four, lies closer to parallel spins, at +41 meV per Ni in the rougher runs, but isn't counted as the best other state. The list leaves out further states, from +104 up."]}}